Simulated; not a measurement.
{"formula": "BaRuCl6", "space_group": "C2/c", "property": "effective masses", "method": {"name": "r²SCAN+rVV10 without spin–orbit coupling or phonons, as the bare bands' conductivity masses, averaged over each edge's carriers at 300 K", "program": "The DFT code and BoltzTraP2 26.3.1"}, "notes": ["A carrier's mass is the harmonic mean over directions.", "The distance to the next band is the least at one k-point, among the states within 0.1 eV of the edge.", "The moments are held in their order, which a real crystal may have lost at 300 K. Another order, even of nearly the same energy, can halve or double a heavy mass.", "Values are capped at 50 mₑ. A heavier mass is only rough, and the interpolation's noise can make it far too light.", "The remaining notes are on the crystal's structure and ground state.", "Without a U, the gap in r²SCAN+rVV10 of a compound with moments on an open d shell can be several times too narrow.", "r²SCAN+rVV10 can choose the wrong magnetic order, or give one to a crystal that really has none."], "caution": "Some of these results are doubtful; see the notes after them.", "values": {"electron_mass_mₑ": 25, "electron_masses_by_direction_mₑ": {"along b": 23, "normal to the bc plane": 26, "along c": 26}, "electron_density_of_states_mass_mₑ": 16, "effective_density_of_conduction_states_at_300_K_per_cm3": 1.6e+21, "distance_to_the_next_conduction_band_of_its_spin_eV": 0.0, "hole_mass_mₑ": 5.0, "hole_masses_by_direction_mₑ": {"along c": 2.5, "along b": 5.1, "normal to the bc plane": "over 50"}, "hole_density_of_states_mass_mₑ": 5.9, "effective_density_of_valence_states_at_300_K_per_cm3": 3.6e+20, "distance_to_the_next_valence_band_of_its_spin_eV": 0.03}, "structure": {"cell": {"a": 9.469, "b": 8.425, "c": 10.656, "beta": 93.96}, "sites": [["Ba", "4e", 0, 0.5174, 0.25], ["Ru", "4c", 0.25, 0.25, 0], ["Cl", "8f", 0.0246, 0.1795, 0.9282], ["Cl", "8f", 0.186, 0.4802, 0.5075], ["Cl", "8f", 0.1932, 0.2096, 0.2102]], "relaxed_in": "r²SCAN+rVV10", "starting_structure": "a calculated one from the Alexandria database"}, "ground_state": {"method": "r²SCAN+rVV10", "program": "dft", "energy_above_hull_meV_per_atom": 0, "magnetic_order": "antiferromagnetic"}, "notes_on_the_results": {"notes": ["Two bands of one spin meet at the conduction bottom, to within 5 meV.", "Holes: 2.49 mₑ along c, 5.12 along b and over 550 normal to the bc plane, with a harmonic mean of 5.01. Their density-of-states mass, with all bands and valleys, is 5.93 mₑ. At the edge's own wavevector, the next band of its spin lies 0.29 eV lower. Among the states within 0.1 eV of the edge, that vertical distance falls to about 0.03 eV.", "The gap of these bands, 0.57 eV, is well under HSE06's, 1.95, so their edges may be other states than the real ones, or have other shapes.", "The magnetic cell is twice as large as the crystal's primitive cell. That folds the bands, so the next band can be the same one, brought from another wavevector.", "The remaining notes are on the crystal's structure and ground state.", "The ground state leaves out spin–orbit coupling, which is strong on Ru, and can change or remove the moments, and with them the order and any gap."], "on_the_method": {"known_error": "We have no test on magnets or on bands as narrow as its electrons' and holes', whose masses depend strongly on the functional, and whose real carriers often hop as small polarons."}}, "run_times": {"this_property": ["r²SCAN+rVV10 single point with band energies, 8 runs (32 atoms, 48 k-points, spin-polarised): from 59 s (bands at 2 k-points) to 4.8 min (bands at 160 k-points) on 16 vCPUs (Intel Xeon), summing to 22 min.", "BoltzTraP2, band interpolation and Boltzmann transport (32 atoms, 12 bands, 361 irreducible k-points): 5 s on 4 vCPUs (AMD EPYC).", "Together these used 6.0 vCPU-hours."]}}